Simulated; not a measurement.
{"formula": "Zr2Ni2InBi", "space_group": "I-42d", "property": "Seebeck coefficient against doping and temperature", "of": {"carriers": "holes"}, "method": {"name": "Boltzmann equation at a constant relaxation time, on HSE06's bands with spin–orbit coupling, as our own script fitted them to its levels and r²SCAN's", "program": "The DFT code and BoltzTraP2 26.3.1", "known_error": "In our tests on 16 doped crystals with gaps under 1 eV in r²SCAN, it missed 66 measured coefficients by 20 μV/K in the median, and nine in ten by under 70."}, "notes": ["BoltzTraP2 interpolated the bands from 207 k-points that symmetry leaves distinct, and misses further points near the edges by about 2 meV.", "The undoped values hang on the gap, and the coefficient above all on the assumption that electrons and holes have the same relaxation time. At 300 K they hold only for a perfect crystal, since a real one's defects can outnumber so few carriers.", "Each mass is that of one parabolic band with as many holes and the same conductivity or Seebeck coefficient. Those are of the holes alone, and count the undoped crystal's own among them.", "The values without an axis are for grains of all orientations side by side.", "While one sign of carrier conducts, the coefficient depends on how the relaxation time changes with energy, and not on its length. The second set of values has scattering in proportion to the density of states, which in doped crystals missed measurements by more, nearly always falling short, and sometimes had the wrong sign.", "The highest power factor is sought among the dopings of 10¹⁷ to 10²¹ per cm³ that give the coefficient the carriers' own sign, and leave the Fermi level within 0.5 eV of the gap.", "Doping only moves the Fermi level in the static crystal's bands, which is crude at 10²¹ per cm³. Phonon drag and polarons are left out, and whether the crystal can be so doped or so heated isn't calculated.", "The remaining notes are on the crystal's structure and ground state.", "Without spin–orbit coupling, the gap in r²SCAN of a compound of Pb, Bi or Po can be far wider than the real one, as it is in PbTe and Bi₂Te₃."], "caution": "Some of these results are doubtful; see the notes after them.", "structure": {"cell": {"a": 6.171, "c": 12.371}, "sites": [["Zr", "8c", 0, 0, 0.2443], ["Ni", "8d", 0.2502, 0.25, 0.125], ["In", "4a", 0, 0, 0], ["Bi", "4b", 0, 0, 0.5]], "relaxed_in": "r²SCAN", "starting_structure": "a calculated one from the Open Quantum Materials Database"}, "values": {"net_doping_per_cm3": [1e+18, 1e+19, 1e+20, 1e+21], "seebeck_coefficient_microvolt_per_K": {"300 K": [614, 416, 222, 68], "600 K": [20, 457, 301, 123], "900 K": [-133, 1, 316, 160]}, "seebeck_coefficient_with_scattering_by_density_of_states_microvolt_per_K": {"300 K": [564, 368, 180, 31], "600 K": [-250, 349, 248, 71], "900 K": [-266, -199, 218, 104]}, "seebeck_coefficient_by_axis_microvolt_per_K": {"a": {"300 K": [615, 417, 223, 74], "600 K": [39, 465, 307, 131], "900 K": [-114, 24, 326, 168]}, "c": {"300 K": [612, 414, 219, 55], "600 K": [-23, 439, 286, 101], "900 K": [-176, -53, 290, 138]}}, "conductivity_over_relaxation_time_1e18_per_ohm_m_s": {"300 K": [0.027, 0.27, 2.8, 27], "600 K": [0.096, 0.28, 2.6, 24], "900 K": [0.92, 0.87, 2.4, 21]}, "conductivity_over_relaxation_time_by_axis_1e18_per_ohm_m_s": {"a": {"300 K": [0.028, 0.28, 2.9, 28], "600 K": [0.099, 0.29, 2.8, 27], "900 K": [0.96, 0.91, 2.7, 24]}, "c": {"300 K": [0.026, 0.26, 2.6, 23], "600 K": [0.09, 0.25, 2.3, 19], "900 K": [0.86, 0.78, 2.0, 16]}}, "undoped_seebeck_coefficient_microvolt_per_K": {"300 K": -331, "600 K": -183, "900 K": -147}, "undoped_seebeck_coefficient_with_scattering_by_density_of_states_microvolt_per_K": {"300 K": -679, "600 K": -362, "900 K": -271}, "undoped_seebeck_coefficient_by_axis_microvolt_per_K": {"a": {"300 K": -338, "600 K": -167, "900 K": -128}, "c": {"300 K": -313, "600 K": -219, "900 K": -188}}, "undoped_conductivity_over_relaxation_time_1e18_per_ohm_m_s": {"300 K": 0.00027, "600 K": 0.1, "900 K": 0.94}, "undoped_conductivity_over_relaxation_time_by_axis_1e18_per_ohm_m_s": {"a": {"300 K": 0.00028, "600 K": 0.1, "900 K": 0.97}, "c": {"300 K": 0.00024, "600 K": 0.098, "900 K": 0.88}}, "undoped_carriers_of_each_sign_per_cm3": {"300 K": 3100000000000000.0, "600 K": 1.2e+18, "900 K": 1.2e+19}, "fermi_level_below_the_valence_band_top_eV": {"300 K": [-0.11, -0.05, 0.01, 0.15], "600 K": [-0.26, -0.17, -0.04, 0.12], "900 K": [-0.29, -0.26, -0.12, 0.09]}, "conductivity_mass_in_electron_masses": {"300 K": [1.0, 1.0, 1.0, 1.1], "600 K": [1.1, 1.1, 1.1, 1.2], "900 K": [1.2, 1.2, 1.2, 1.3]}, "seebeck_mass_in_electron_masses": {"300 K": [2.5, 2.5, 2.5, 2.3], "600 K": [2.4, 2.4, 2.4, 2.3], "900 K": [2.3, 2.3, 2.3, 2.2]}, "highest_power_factor_over_relaxation_time_1e10_W_per_m_K2_s": {"300 K": 16, "600 K": 38, "900 K": 54}, "doping_at_that_power_factor_per_cm3": {"300 K": 3e+20, "600 K": 6e+20, "900 K": 9e+20}, "seebeck_coefficient_at_that_power_factor_microvolt_per_K": {"300 K": 144, "600 K": 155, "900 K": 169}, "gap_of_these_bands_eV": 0.5}, "ground_state": {"method": "r²SCAN", "program": "dft", "energy_above_hull_meV_per_atom": 0, "magnetic_order": "none"}, "notes_on_the_results": {"notes": ["The bands are r²SCAN's, corrected by a fit to HSE06's own levels at 35 k-points. Near the edges the fit misses a point that is left out of it by about 6 meV, on average.", "The bands have a gap of 0.50 eV, against a gap of 0.53 eV in r²SCAN with spin–orbit coupling. HSE06 was made self-consistent on a thin k-mesh, which can widen a narrow gap by about 0.05 eV.", "Within 0.3 eV of their top, the valence bands have maxima at Γ (one valley, shared by 2 bands), at Γ (one valley, 0.04 eV lower), at a point near k = (0.08, 0, 1) (4 valleys, in one spin–orbit branch, 0.17 eV lower), at the zone-boundary point k = (0, 0, 1) (one valley, 0.21 eV lower) and further off at other points. Here k is in the reciprocal axes of the conventional cell. Valleys with a barrier of under 15 meV between them count as one. Where the coupling parts the spins, a valley that is named for a point may lie beside it.", "The undoped crystal's own electrons and holes change the coefficient by 10 μV/K or more up to 10¹⁹ per cm³ at 600 K and up to 10²⁰ at 900 K, and the second set's often at heavier doping and lower temperature too. Those values, of which some even have their sign reversed, hang on the gap, and on giving electrons and holes the same relaxation time."]}, "run_times": {"this_property": ["r²SCAN+SOC single point with band energies, 6 runs (12 atoms, 75 k-points): from 27 s (bands at 5 k-points) to 1.8 min (bands at 86 k-points) on 16 vCPUs (Intel Xeon), summing to 6.4 min.", "Gaussian-process model of a hybrid's correction to the bands, 3 runs: 1 s each on 4 vCPUs (AMD EPYC), summing to 3 s.", "HSE06+SOC single point with band energies, 3 runs (12 atoms, 16 k-points, light settings): from 2.8 min (bands at 9 k-points) to 6.9 min (bands at 12 k-points) on 16 vCPUs (Intel Xeon), summing to 16 min.", "BoltzTraP2, band interpolation and Boltzmann transport (12 atoms, 22 bands, 207 irreducible k-points): 7 s on 4 vCPUs (AMD EPYC).", "BoltzTraP2, band interpolation and search for valleys (12 atoms, 22 bands, 207 irreducible k-points): 6 s on 4 vCPUs (AMD EPYC).", "Together these used 5.9 vCPU-hours."]}}